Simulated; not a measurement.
{"formula": "TaNiTe2", "space_group": "Pmna", "property": "electric field gradients and quadrupole couplings", "method": {"name": "r²SCAN+rVV10", "program": "our DFT code", "known_error": "In our tests on 74 crystals, 83 quadrupole couplings of various elements lay typically 10% from the measured ones, and within 25% four times in five, though small ones can be far off."}, "notes": ["The gradients are for atoms at rest. Vzz is the tensor's principal value of largest size. A coupling is the size of eQVzz/h, for the isotope's tabulated quadrupole moment Q (Stone, IAEA, INDC(NDS)-0833, 2021). A site's number counts its element's sites in the structure's order.", "Spin–orbit coupling is left out, which can move the gradients at and beside Ta and Te. In our tests it moved some heavy elements' by next to nothing, and Bi's in Bi₂Se₃ by over half.", "The gradient at Ni is less sure than the known error says. In our repeats of gradients over 0.3 × 10²¹ V/m² that passed our other checks, our DFT code's and VASP's sizes differed by over a quarter at 17 of 48 sites of Ni and 12 of 44 of Ir, against 4% of all others."], "caution": "Some of these results are doubtful; see the notes after them.", "values": {"sites": {"Ni": {"Vzz_1e21_V_per_m2": 1.47, "asymmetry": 0.51, "Vzz_axis": "at 81° to its shortest bond (to Ni)", "isotope": "61Ni", "quadrupole_coupling_size_MHz": 5.74, "highest_NQR_line_MHz": 2.99}, "Ta": {"Vzz_1e21_V_per_m2": 17.3, "asymmetry": 0.12, "isotope": "181Ta", "quadrupole_coupling_size_MHz": 1325, "highest_NQR_line_MHz": 283}, "Te1": {"Vzz_1e21_V_per_m2": 18.9, "asymmetry": 0.58}, "Te2": {"Vzz_1e21_V_per_m2": 23.4, "asymmetry": 0.43}}}, "structure": {"cell": {"a": 7.891, "b": 7.36, "c": 6.24}, "sites": [["Ni", "4h", 0, 0.1166, 0.1435], ["Ta", "4e", 0.2946, 0, 0], ["Te", "4g", 0.25, 0.3158, 0.25], ["Te", "4h", 0, 0.2219, 0.7491]], "relaxed_in": "r²SCAN+rVV10", "starting_structure": "a calculated one from the Materials Project"}, "ground_state": {"method": "r²SCAN+rVV10", "program": "our DFT code", "energy_above_hull_meV_per_atom": 0, "magnetic_order": "none"}, "notes_on_the_results": {"notes": ["By Löwdin's projections, Ni's d orbitals hold 8.91 electrons, and dxy + dx²−y² − (dxz + dyz)/2 − dz² is −0.06, with z along the axis of Vzz. These counts move charge from anions to cations, so they compare only between sites with like neighbours, and to about 0.03 electron. A positive imbalance makes Vzz more positive, but uneven p orbitals, which aren't counted, often outweigh it.", "At Ta, Te1 and Te2, a coarser mesh of k-points may change the gradient by up to a quarter, or by 0.04 × 10²¹ V/m² where it is small."]}, "run_times": {"this_property": ["Our DFT code, r²SCAN+rVV10 single point with electric field gradients, 2 runs (16 atoms): 19 s (240 k-points) and 28 s (504 k-points) on 16 vCPUs (AMD EPYC).", "Our DFT code, r²SCAN+rVV10 single point (16 atoms, 240 k-points): 30 s on 16 vCPUs (AMD EPYC).", "Together these used 21 vCPU-minutes."]}}